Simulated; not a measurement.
{"formula": "Bi4Nb2O11", "space_group": "P-1", "property": "relaxed structure and formation energy", "method": {"name": "r²SCAN", "program": "dft", "known_error": "On oxides and halides in our tests, it missed measured formation enthalpies by 0.07 eV per atom and volumes by 1% on average. Its competing phases and elements may have used any of our builds. Put on one zero, their energies agreed within 0.13 meV per atom in nine of ten, but about one magnetic run in fifty ended in another state."}, "notes": ["A learned potential took the relaxation's first steps, and DFT finished it. No distortion of lower symmetry was looked for, except any that an order of spins or orbitals brings, so the crystal may be unstable against one.", "The values with spin–orbit coupling rest on a further run, with no atom moved. All the others leave it out. In our tests on four compounds of Pb, formation energies lay 0.12 eV per atom below measured enthalpies on average without the coupling, and 0.03 below with it.", "The hull is built from a list of measured and predicted phases of these elements, in the same method. Most of those were relaxed by a learned potential and then loosely by DFT, which in a few left the potential's cell as it was.", "In our tests the cohesive energies of 22 transition metals missed by 0.4 eV per atom on average, and a compound carries its elements' errors in proportion.", "Without spin–orbit coupling, which lowers free atoms of Tl, Pb, Bi and Po, the cohesive energy is too high.", "A label such as Bi1 counts that element's sites, in the structure's order.", "The formation energy is relative to rhombohedral Bi, bcc Nb and O₂ molecules."], "structure": {"cell": {"a": 6.627, "b": 7.693, "c": 9.901, "alpha": 79.13, "beta": 89.81, "gamma": 89.76}, "sites": [["Bi", "2i", 0.075, 0.0537, 0.3165], ["Bi", "2i", 0.1247, 0.551, 0.3332], ["Bi", "2i", 0.2495, 0.8715, 0.0228], ["Bi", "2i", 0.2659, 0.3763, 0.0211], ["Nb", "2i", 0.4021, 0.1932, 0.6919], ["Nb", "2i", 0.41, 0.6935, 0.6834], ["O", "2i", 0.0415, 0.0907, 0.1041], ["O", "2i", 0.1027, 0.6125, 0.1187], ["O", "2i", 0.1314, 0.6517, 0.6703], ["O", "2i", 0.1333, 0.2612, 0.6492], ["O", "2i", 0.2819, 0.8523, 0.264], ["O", "2i", 0.2804, 0.2736, 0.2618], ["O", "2i", 0.3431, 0.945, 0.7128], ["O", "2i", 0.3902, 0.1754, 0.8935], ["O", "2i", 0.4128, 0.6353, 0.9024], ["O", "2i", 0.4876, 0.4525, 0.6854], ["O", "2i", 0.4923, 0.7819, 0.5001]], "relaxed_in": "r²SCAN", "before_relaxation": {"source": "a guess, made by putting other elements into another crystal's structure, and relaxing or resizing it with learned potentials", "space_group": "P-1", "cell": {"a": 6.643, "b": 7.672, "c": 9.937, "alpha": 78.84, "beta": 89.5, "gamma": 89.79}, "sites": [["Bi", "2i", 0.0696, 0.0522, 0.3168], ["Bi", "2i", 0.1236, 0.5492, 0.3327], ["Bi", "2i", 0.2496, 0.8732, 0.024], ["Bi", "2i", 0.2667, 0.3779, 0.0212], ["Nb", "2i", 0.4059, 0.1954, 0.6929], ["Nb", "2i", 0.4133, 0.6963, 0.6837], ["O", "2i", 0.0381, 0.0883, 0.1045], ["O", "2i", 0.1057, 0.6083, 0.1182], ["O", "2i", 0.1351, 0.6547, 0.6733], ["O", "2i", 0.1371, 0.2609, 0.6534], ["O", "2i", 0.277, 0.8487, 0.2662], ["O", "2i", 0.2783, 0.2714, 0.2625], ["O", "2i", 0.3499, 0.9459, 0.7127], ["O", "2i", 0.394, 0.172, 0.8943], ["O", "2i", 0.4141, 0.6345, 0.9028], ["O", "2i", 0.4931, 0.4534, 0.6859], ["O", "2i", 0.4925, 0.7814, 0.4999]]}}, "values": {"formation_energy_eV_per_atom": -2.01, "energy_above_hull_meV_per_atom": 0, "cohesive_energy_eV_per_atom": 5.14, "band_gap_eV": 2.68, "gap_is_direct": false, "least_direct_gap_eV": 2.71, "density_g_per_cm3": 8.02, "volume_Å3_per_atom": 14.58, "magnetic_order": "none", "formation_energy_with_spin_orbit_eV_per_atom": -1.898, "band_gap_with_spin_orbit_eV": 2.64, "least_direct_gap_with_spin_orbit_eV": 2.67, "dimensions_of_bonding": 3, "is_polar": false, "nearest_neighbours_Å": {"Nb–O": 1.88, "Bi–O": 2.08}, "neighbours": {"Bi1": "6 O (3 at 2.08 to 2.20 and 3 at 2.67 to 2.79 Å) [distorted BiO₃ trigonal pyramid]", "Bi2": "6 O at 2.09 to 2.58 Å", "Bi3 and Bi4": "7 O at 2.26 to 2.80 Å [more O from 3.08 Å]", "Nb1 and Nb2": "6 O at 1.88 to 2.15 Å [NbO₆ octahedron, uneven bonds, angles 75 to 104°]", "O1": "4 Bi at 2.08 to 2.66 Å", "O2": "4 Bi (3 at 2.09 to 2.46 and 1 at 2.80 Å)", "O3 and O4": "1 Nb at 1.88 Å and 2 Bi (1 at 2.26 to 2.31 and 1 at 2.67 to 2.76 Å)", "O5, O6, O8 and O9": "1 Nb at 1.98 to 2.15 Å and 3 Bi at 2.16 to 2.62 Å", "O7 and O10": "2 Nb at 1.92 to 2.07 Å (149 to 152° apart) and 1 Bi at 2.58 to 2.79 Å", "O11": "2 Nb at 1.89 and 2.00 Å (165° apart)"}, "shortest_distances_of_other_pairs_Å": {"Bi–Nb": 3.59, "Bi–Bi": 3.63, "Nb–Nb": 3.83}, "lowest_mixture_of_other_formulas": [{"formula": "Bi7Nb3O18", "space_group": "P1", "share_of_atoms": 0.824, "formation_energy_eV_per_atom": -1.944, "structure_is_by_analogy": true}, {"formula": "BiNbO4", "space_group": "Pnna", "share_of_atoms": 0.176, "formation_energy_eV_per_atom": -2.304, "structure_is_from": "the Materials Project"}], "energy_above_that_mixture_meV_per_atom": -2}, "notes_on_the_results": {"notes": ["Through their 6 O, Bi1 and Bi2 each share edges with 4 Bi and 2 Nb, and corners with 1 Bi (Bi–O–Bi 123 to 129°) and 2 Nb. Through their 7 O, Bi3 and Bi4 each share edges with 8 Bi and 1 Nb, and corners with 1 Bi and 2 Nb. Through its 6 O, each Nb shares edges with 3 Bi, and corners with 4 Bi and 3 Nb (Nb–O–Nb 149 to 165°).", "Learned potentials relaxed some other structures of this formula and put them higher, and DFT didn't calculate them. The nearest is in space group P1, and is estimated to lie about 105 meV per atom higher.", "The relaxed crystal is itself among the listed phases, one built by analogy with a form of Bi₄Ta₂O₁₁.", "No moments survive from a start with parallel spins.", "The band gap is indirect, from a point near k = (0.07, −0.11, 0.17) to the zone-boundary point k = (0.5, 0, 0). The least direct gap lies at Γ. Here k is in the reciprocal axes of the conventional cell.", "Without spin–orbit coupling, a wide gap in r²SCAN of an oxide of Bi is typically within about 10% of the measured edge of absorption."]}, "run_times": {"relaxation_and_ground_state": ["The learned potential PET-MAD, first guess at the structure, which DFT may not use (34 atoms): 17 s on 4 vCPUs (AMD EPYC).", "r²SCAN single point, 3 runs (34 atoms): from 10 s (18 k-points) to 22 s (90 k-points) on 16 vCPUs (AMD EPYC), summing to 46 s.", "r²SCAN relaxation (34 atoms, 18 k-points, 8 steps): 18 s on 16 vCPUs (AMD EPYC).", "r²SCAN single point with band energies, 2 runs (34 atoms, 18 k-points): 19 s (bands at 45 k-points) and 40 s (bands at 107 k-points) on 16 vCPUs (AMD EPYC).", "r²SCAN+SOC single point with band energies (34 atoms, 18 k-points, bands at 15 k-points): 36 s on 16 vCPUs (AMD EPYC).", "Together these used 44 vCPU-minutes."]}}